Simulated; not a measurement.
{"formula": "MnNi2Pt6", "space_group": "C2/m", "property": "electric field gradients and quadrupole couplings", "method": {"name": "r²SCAN", "program": "our DFT code", "known_error": "These runs use our DFT code's usual PAW data, as the ground state did."}, "notes": ["The gradients are for atoms at rest. Vzz is the tensor's principal value of largest size. A coupling is the size of eQVzz/h, for the isotope's tabulated quadrupole moment Q (Stone, IAEA, INDC(NDS)-0833, 2021). A site's number counts its element's sites in the structure's order.", "Spin–orbit coupling is left out, which can move the gradients at and beside Pt. In our tests it moved some heavy elements' by next to nothing, and Bi's in Bi₂Se₃ by over half.", "The gradients are those of the magnetic state, whose order, uneven filling of the orbitals or slight distortion can give a site a gradient or an asymmetry that the structure's symmetry forbids. Where it makes a site's atoms differ, the largest is given. An NQR line leaves out the hyperfine field of that order, which would split it.", "The remaining notes are on the crystal's structure and ground state.", "r²SCAN can give a metal moments that are too large, or that the real one lacks, and can choose the wrong order."], "caution": "Some of these results are doubtful; see the notes after them.", "values": {"sites": {"Mn": {"Vzz_1e21_V_per_m2": -2.49, "asymmetry": 0.12, "isotope": "55Mn", "quadrupole_coupling_size_MHz": 19.9, "highest_NQR_line_MHz": 5.94}, "Ni": {"Vzz_1e21_V_per_m2": 4.65, "asymmetry": 0.22, "isotope": "61Ni", "quadrupole_coupling_size_MHz": 18.2, "highest_NQR_line_MHz": 9.18}, "Pt1": {"Vzz_1e21_V_per_m2": 3.6, "asymmetry": 0.03, "Vzz_axis": "at 28° to its shortest bond (to Mn)"}, "Pt2": {"Vzz_1e21_V_per_m2": -0.66, "asymmetry": 0.69, "Vzz_axis": "at 34° to its shortest bond (to Ni)"}, "Pt3": {"Vzz_1e21_V_per_m2": 7.85, "asymmetry": 0.12, "Vzz_axis": "at 49° to its shortest bond (to Ni)"}}}, "structure": {"cell": {"a": 8.508, "b": 3.874, "c": 8.132, "beta": 106.52}, "sites": [["Mn", "2a", 0, 0, 0], ["Ni", "4i", 0.3324, 0, 0.7765], ["Pt", "4i", -0.0012, 0, 0.6782], ["Pt", "4i", 0.3337, 0, 0.4465], ["Pt", "4i", 0.3344, 0, 0.1048]], "relaxed_in": "r²SCAN", "starting_structure": "a calculated one from the Alexandria database"}, "ground_state": {"method": "r²SCAN", "program": "our DFT code", "energy_above_hull_meV_per_atom": 45, "magnetic_order": "antiferromagnetic"}, "notes_on_the_results": {"notes": ["By Löwdin's projections in our DFT code, Pt1's d orbitals hold 9.01 electrons, and dxy + dx²−y² − (dxz + dyz)/2 − dz² is −0.04, with z along the axis of Vzz; Pt2's d orbitals hold 8.99 electrons, and dxy + dx²−y² − (dxz + dyz)/2 − dz² is +0.03, with z along the axis of Vzz; Pt3's d orbitals hold 9.04 electrons, and dxy + dx²−y² − (dxz + dyz)/2 − dz² is −0.12, with z along the axis of Vzz. These counts move charge from anions to cations, so they compare only between sites with like neighbours, and to about 0.03 electron. A positive imbalance makes Vzz more positive, but uneven p orbitals, which aren't counted, often outweigh it.", "The gradient at Pt1, Pt2 and Pt3 is what is left of large parts that cancel.", "The gradient at Ni is less sure than the known error says. In our repeats of gradients over 0.3 × 10²¹ V/m² that passed our other checks, our DFT code's and VASP's sizes differed by over a quarter at 17 of 48 sites of Ni, against 4% of the sites of most other elements.", "At Mn and Ni, a coarser mesh of k-points may change the gradient by up to a quarter, or by 0.04 × 10²¹ V/m² where it is small.", "We haven't compared a gradient at Pt1, Pt2 and Pt3 with measurement, so the known error doesn't cover it."]}, "run_times": {"this_property": ["Our DFT code, r²SCAN single point with electric field gradients (18 atoms, 864 k-points, spin-polarised): 4.7 min on 16 vCPUs (Intel Xeon).", "Our DFT code, r²SCAN single point with electric field gradients on a coarser k-mesh as a check (18 atoms, 405 k-points, spin-polarised): 2.2 min on 16 vCPUs (Intel Xeon).", "Our DFT code, r²SCAN single point (18 atoms, 405 k-points, spin-polarised): 93 s on 16 vCPUs (AMD EPYC).", "Together these used 2.3 vCPU-hours."]}}